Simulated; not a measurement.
{"what": "The passage of one Li atom through monolayer GaSe with no defect.", "series": ["Metals through monolayer GaSe with no defect (the metal changes)", "Li through openings in monolayer GaSe (the opening changes)", "Li through sheets with no defect (the sheet changes)"], "method": "Plane-wave PAW DFT in our DFT code, with a smooth cutoff about 450 eV, Gaussian smearing of 0.01 eV, a dipole correction and a search for lower electronic states at each minimum and top. Structures, and every value that names no other method, are from r²SCAN+rVV10 on Γ alone, at its own lattice constant. The values of HSE06+rVV10, rev-vdW-DF2, RPBE are single points at those structures, and not their own minima or saddles. HSE06's rVV10 has our DFT code's own fitted damping. RPBE has no dispersion. Each value under energies includes the change that r²SCAN+rVV10 gave on a Γ-centred 3×3 k-mesh. The periodic cell is neutral, with one guest, and the sheet free-standing, with no substrate, metal film or field. Energies are static, with no zero-point or thermal terms, and with collinear spin and no spin–orbit coupling.", "search": "The learned potential PET-MAD-S 1.6 proposed the structures: it dropped the atom on up to ten spots of each face (or of one, where they're alike) and put it at 16 random places in the sheet, all within 2.8 Å of the cell's middle, and relaxed 3 ways through, of which 1 had its minima relaxed in DFT. The minima and tops given here were then relaxed in r²SCAN+rVV10, with every atom free and the cell fixed, the tops by a climbing elastic band. The atom was also dropped on any of the usual sites that those lacked in r²SCAN+rVV10 itself. The path is the lowest over all those hops, which may be joined through copies by symmetry. Hops that looked far lower than the highest weren't climbed. No path was tried on which the atom stays behind in place of one of the sheet's, so a lower route may exist. The landings and the path were chosen on the coarser k-mesh. In choosing the deepest minimum, one more within 0.15 eV of the lowest was also compared on the finer one.", "lab_check": "The barriers are unchecked, as we found no measured one for a metal's passage through a known opening. Against related measurements, mostly on supported sheets or bulk crystals, r²SCAN+rVV10 missed two of our marks. Taking a top under the free atom's energy plus 0.3 eV as passable, it gave 4 of 5 reported outcomes (3 of them inferred with DFT's help), but not the only one that was blocked, Au at bilayer silica. For K on graphene it gave a binding 46% (0.46 eV) stronger, and a height just over 7% lower, than those on graphite, against marks of 25% and 7%. It met our marks on 6 bond lengths in graphene's holes (1.2% off on average; 4 are EXAFS fits of N-doped carbon powders) and on adatoms' sites and magnetism (5 of 6 right, but not Co's site).", "known_errors": "The search can miss a lower path or minimum. A second one, with other random starts and twice the effort, moved 5 of 58 random cases' barriers by over 0.1 eV: one down by 0.4 eV (53%), and four up by 8 to 14%. Another learned potential led DFT to a barrier over 0.1 eV lower in 2 of 27 (by 4 to 5%), and to such a deeper minimum in 1 of 28 (by 7% of its binding). Cells about twice as large moved 10 barriers by 0.05 eV on average (1.5% of their mean, but 45% of the smallest), and their binding energies by up to 7%, though the cases that depend most on the k-mesh weren't among them. In 4 cases VASP, on the same structures, differed by up to 0.02 eV in the barrier (at most 8%) and up to 0.13 eV in the binding energy (29% of that one).", "definitions": "A minimum counts if the guest has pulled none of the sheet's atoms from its place, or else only where no other was found. A landing is the lowest such one that an atom dropped from that side relaxed into, which can lie within the sheet, or at which the proposed paths stopped at over 2.9 Å from the middle on that side, if the way from there has the same top. A barrier is the path's top over that landing, so it leaves out the energy to get away again afterwards. The binding energy is the free atom's and the empty sheet's, less that of the deepest minimum that counts, which needn't lie on the path. A height is over the sheet's middle plane, as that lies about the atom. The solid metal is bcc Li. An atom is out of its place if it has lost over half of its bonds or, except at a landing, if the guest has taken its site. Such exchanges weren't searched for, and can lie much deeper.", "doubts": ["Some of these results are doubtful; see the notes after them."], "empty_sheet": {"cell": "Ga32Se32", "unstrained_lattice_constant_A": 3.751, "faces_are_alike": true, "widest_straight_channel_radius_to_the_nuclei_A": 2.17, "cell_moment_muB": {"r²SCAN+rVV10": 0.0, "HSE06+rVV10": 0.0, "rev-vdW-DF2": 0.0, "RPBE": 0.0}, "highest_filled_and_lowest_empty_level_from_the_upper_vacuum_eV": {"r²SCAN+rVV10": [-6.15, -3.47], "HSE06+rVV10": [-6.45, -3.37]}}, "free_atom_moment_muB": {"r²SCAN+rVV10": 1.0, "HSE06+rVV10": 1.0, "rev-vdW-DF2": 1.0, "RPBE": 1.0}, "energies": {"barrier_from_above_eV": {"r²SCAN+rVV10": 0.96, "HSE06+rVV10": 0.91, "rev-vdW-DF2": 1.12, "RPBE": 1.03}, "binding_energy_eV": {"r²SCAN+rVV10": 0.99, "HSE06+rVV10": 0.92, "rev-vdW-DF2": 1.21, "RPBE": 0.89}, "top_over_the_free_atom_eV": {"r²SCAN+rVV10": -0.03, "HSE06+rVV10": -0.01, "rev-vdW-DF2": -0.09, "RPBE": 0.14}, "deepest_minimum_over_the_solid_metal_eV": {"r²SCAN+rVV10": 0.63}, "top_over_the_solid_metal_eV": {"r²SCAN+rVV10": 1.59}}, "agreement": {"barrier_from_above": "The 4 functionals span 0.21 eV (22% of r²SCAN+rVV10's value), and agree on the sign.", "binding_energy": "The 4 functionals span 0.32 eV (32% of r²SCAN+rVV10's value), and agree on the sign.", "top_over_the_free_atom": "The 4 functionals span 0.23 eV, and differ in sign."}, "rates": {"about": "log₁₀ of the passages a second of an atom at the upper landing, by Arrhenius's law with an assumed, and not calculated, attempt frequency of 10¹³ per second. It leaves out getting away on the far side, and the atom's leaving by easier ways.", "at_100_C": {"r²SCAN+rVV10": 0.0, "HSE06+rVV10": 0.7, "rev-vdW-DF2": -2.1, "RPBE": -0.9, "spread_in_decades": 2.8}, "at_400_C": {"r²SCAN+rVV10": 5.8, "HSE06+rVV10": 6.2, "rev-vdW-DF2": 4.6, "RPBE": 5.3, "spread_in_decades": 1.6}}, "landing_from_above": {"height_A": 3.87, "nearest_neighbours_A": {"Se": [2.58, 2.58, 2.59]}, "guest_hirshfeld_moment_muB": 0.04, "guest_bader_charge_e": 0.91, "largest_move_of_a_sheet_atom_A": 0.06, "cell_moment_muB": {"r²SCAN+rVV10": 1.0, "HSE06+rVV10": 1.0, "rev-vdW-DF2": 1.0, "RPBE": 1.0}, "about_the_moments": "On the finer k-mesh r²SCAN+rVV10 gives the cell 0.77 μB, so these moments, and the splitting of any levels, come partly from the coarser one.", "highest_filled_and_lowest_empty_level_from_the_upper_vacuum_eV": {"r²SCAN+rVV10": [-3.21, -3.04], "HSE06+rVV10": [-3.25, -2.95]}}, "top_of_the_path": {"height_A": 1.39, "nearest_neighbours_A": {"Ga": [2.37, 2.42, 2.53], "Se": [2.43, 2.46, 2.5]}, "guest_hirshfeld_moment_muB": 0.03, "guest_bader_charge_e": 0.85, "sheet_bonds_opened": ["Ga–Se from 2.46 to 3.10 Å"], "largest_move_of_a_sheet_atom_A": 0.41, "cell_moment_muB": {"r²SCAN+rVV10": 1.0, "HSE06+rVV10": 1.0, "rev-vdW-DF2": 1.0, "RPBE": 1.0}, "highest_filled_and_lowest_empty_level_from_the_upper_vacuum_eV": {"r²SCAN+rVV10": [-4.31, -3.71], "HSE06+rVV10": [-4.46, -3.61]}, "energy_of_bending_the_sheet_alone_eV": 1.23}, "path": {"about": "From above to below, in r²SCAN+rVV10, without the finer mesh. Energies count from the landing from above, and the images' include the smearing's entropy.", "steps": [{"minimum_eV": 0.0, "height_A": 3.87, "nearest_neighbours_A": {"Se": [2.58, 2.58, 2.59]}}, {"hop": "climbed", "top_eV": 1.05, "images_height_A": [3.87, 3.37, 2.44, 1.39, 0.43, -0.29, 0.08, 0.67], "images_eV": [0.0, 0.19, 0.68, 1.05, 0.91, 0.72, 0.97, 0.83], "images_cell_moment_muB": [1.0, 1.0, 1.0, 1.0, 1.0, 1.0, 1.0, 1.0], "its_dips_relaxed": [{"minimum_eV": 0.46, "height_A": -0.1, "nearest_neighbours_A": {"Se": [2.37, 2.5], "Ga": [2.53, 2.68, 2.68]}}]}, {"minimum_eV": 0.83, "height_A": 0.67, "nearest_neighbours_A": {"Ga": [2.48, 2.48, 2.48, 2.63], "Se": [2.68, 2.69]}}, {"hop": "climbed", "top_eV": 1.05, "images_height_A": [0.67, 0.63, 0.21, -0.49, -1.38, -2.45, -3.31, -3.87], "images_eV": [0.83, 0.77, 0.7, 0.91, 1.05, 0.67, 0.21, 0.0], "images_cell_moment_muB": [1.0, 1.0, 1.0, 1.0, 1.0, 1.0, 1.0, 1.0], "its_dips_relaxed": [{"minimum_eV": 0.46, "height_A": 0.11, "nearest_neighbours_A": {"Se": [2.37, 2.5], "Ga": [2.53, 2.69, 2.69]}}]}, {"minimum_eV": 0.0, "height_A": -3.87, "nearest_neighbours_A": {"Se": [2.58, 2.58, 2.59]}}]}, "structures": {"about": "Cartesian positions in Å, from r²SCAN+rVV10, of the guest and of 24 of the sheet's atoms about its way.", "cell": [[15.003, 0.0, 0.0], [-7.501, 12.993, 0.0], [0.0, 0.0, 19.0]], "empty": ["Ga 0.00 2.17 1.22", "Ga 0.00 2.17 -1.22", "Se 1.88 1.08 2.37", "Se 1.88 1.08 -2.37", "Se 0.00 4.33 2.37", "Se 0.00 4.33 -2.37", "Ga 1.88 -1.08 1.22", "Ga 1.88 -1.08 -1.22", "Se 3.75 -2.17 2.37", "Se 3.75 -2.17 -2.37", "Ga 3.75 2.17 1.22", "Ga 3.75 2.17 -1.22", "Se -3.75 -2.17 2.37", "Se -3.75 -2.17 -2.37", "Ga -3.75 2.17 1.22", "Ga -3.75 2.17 -1.22", "Se -1.88 1.08 2.37", "Se -1.88 1.08 -2.37", "Ga 0.00 -4.33 1.22", "Ga 0.00 -4.33 -1.22", "Ga -1.88 -1.08 1.22", "Ga -1.88 -1.08 -1.22", "Se 0.00 -2.17 2.37", "Se 0.00 -2.17 -2.37"], "landing_from_above": ["Li 0.03 -0.01 3.86", "Ga 0.00 2.18 1.19", "Ga -0.01 2.16 -1.24", "Se 1.85 1.07 2.38", "Se 1.87 1.08 -2.38", "Se 0.00 4.33 2.36", "Se 0.00 4.33 -2.36", "Ga 1.89 -1.09 1.19", "Ga 1.87 -1.08 -1.24", "Se 3.75 -2.17 2.36", "Se 3.75 -2.17 -2.36", "Ga 3.81 2.19 1.24", "Ga 3.76 2.18 -1.22", "Se -3.75 -2.17 2.36", "Se -3.76 -2.17 -2.36", "Ga -3.79 2.19 1.24", "Ga -3.78 2.18 -1.22", "Se -1.83 1.06 2.40", "Se -1.89 1.09 -2.37", "Ga 0.01 -4.39 1.24", "Ga -0.01 -4.35 -1.22", "Ga -1.89 -1.09 1.19", "Ga -1.87 -1.08 -1.24", "Se 0.00 -2.13 2.38", "Se 0.00 -2.17 -2.38"], "top_of_the_path": ["Li 0.20 0.06 1.42", "Ga 0.06 2.47 1.35", "Ga 0.04 2.18 -1.10", "Se 1.83 1.38 2.64", "Se 1.85 0.98 -2.24", "Se -0.04 4.54 2.49", "Se 0.02 4.30 -2.34", "Ga 2.11 -1.30 1.11", "Ga 1.92 -1.35 -1.31", "Se 3.84 -2.24 2.45", "Se 3.87 -2.21 -2.57", "Ga 3.68 2.19 1.32", "Ga 3.71 2.12 -1.11", "Se -3.79 -2.18 2.42", "Se -3.76 -2.17 -2.40", "Ga -3.78 2.19 1.21", "Ga -3.78 2.18 -1.21", "Se -1.88 1.09 2.34", "Se -1.85 1.10 -2.27", "Ga 0.01 -4.33 1.13", "Ga -0.02 -4.35 -1.30", "Ga -1.99 -1.18 1.21", "Ga -1.89 -1.12 -1.24", "Se 0.01 -2.21 2.34", "Se -0.08 -2.20 -2.48"]}, "notes_on_the_results": {"doubts": ["The finer k-mesh moved r²SCAN+rVV10's binding energy from 1.16 to 0.99 eV, so it probably depends on the cell's size too. On that mesh the guest leaves a band partly filled, which at this coverage costs an energy that a lone atom wouldn't pay."]}, "run_times": ["relaxation with r²SCAN+rVV10 in our DFT code (4 atoms): 10 s on 8 vCPUs (AMD EPYC).", "starting structures, relaxed by the learned potential PET-MAD-S 1.6 (64 atoms): 26 s on 4 vCPUs (AMD EPYC).", "r²SCAN+rVV10 relaxations in our DFT code, with searches for lower electronic states, 11 runs (64 to 65 atoms): 45 to 439 s each on 16 vCPUs (AMD EPYC).", "a search for resting places and paths, by the learned potential PET-MAD-S 1.6 (65 atoms): 426 s on 8 vCPUs (AMD EPYC).", "r²SCAN+rVV10 climbing elastic band in our DFT code, with a search for lower electronic states at its top, 2 runs (65 atoms): 1,408 to 1,419 s each on 16 vCPUs (AMD EPYC).", "single points in our DFT code, with searches for lower electronic states, by r²SCAN+rVV10, rev-vdW-DF2, RPBE, 5 runs (1 to 65 atoms): 48 to 652 s each on 16 vCPUs (AMD EPYC, AMD EPYC 9755).", "HSE06+rVV10 single point in our DFT code, started from r²SCAN+rVV10's, with searches for lower electronic states, 4 runs (1 to 65 atoms): 12 to 28 s each on one H200.", "single points in our DFT code, with searches for lower electronic states, by r²SCAN+rVV10 (64 atoms): 70 s on 16 vCPUs (AMD EPYC).", "r²SCAN+rVV10 relaxation of the solid metal in our DFT code (1 atoms): 15 s on 8 vCPUs (AMD EPYC)."]}